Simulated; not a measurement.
{"title": "C in place of As, by its depth in InAs(111)B-2×2", "sort": "surface segregation", "process": "epitaxy on InAs from the vapour, or its doping, pretreatment or contamination", "equation": "C (deep) + As (shallow) → C (shallow) + As (deep)", "surface": "InAs(111)B-2×2: one As trimer and one rest atom in each 2×2 unit. It is clean.", "series": [{"series": "surface segregation, as the crystal changes (dopant: C; its sublattice: anion sites; face: (111)B-2×2; cover: none)", "what_changes": "the crystal", "here": "InAs"}, {"series": "surface segregation, as the face changes (dopant: C; its sublattice: anion sites; crystal: InAs; cover: none)", "what_changes": "the face", "here": "(111)B-2×2"}, {"series": "surface segregation, as the dopant changes (its sublattice: anion sites; crystal: InAs; face: (111)B-2×2; cover: none)", "what_changes": "the dopant", "here": "C"}], "method": {"slab": "The slab has 10 atomic layers, and was built at the bulk's r²SCAN+rVV10 lattice constants. Its lowest two layers are held, as is the underside's ending of H on three dangling bonds in four and AsH₃ on the fourth. The top's reconstruction and cover were chosen, and weren't tested against others. The dopant was relaxed from the lattice's sites. No other form, such as an interstitial, was searched for. For this record DFT relaxed all but the 45 held atoms of the slab's 150 (In₆₀As₇₁CH₁₈), in a periodic cell of 14.90 by 14.90 Å at 60° (1.92 nm²) that is 32.5 Å high.", "dft": "Plane-wave PAW DFT in our DFT code, with a cutoff of 510 eV (around which the plane waves fade out), a 2×2 mesh of k-points shifted from Γ by 0.5 and 0.5 of a step, Gaussian smearing of 0.02 eV and a dipole correction. Structures were converged on r²SCAN+rVV10's own forces, to 0.03 eV/Å unless a doubt says otherwise, by our optimiser, in which a learned potential only chooses the next point. Each energy is then a single point with a search for lower electronic states, magnetic ones included. The values in HSE06-D3(BJ), rev-vdW-DF2 and RPBE are such single points on r²SCAN+rVV10's structures, and not those methods' own minima or saddles. RPBE has no dispersion term, so can put a state that dispersion binds, as it does a large adsorbed molecule, far too high.", "search": "Each slab was relaxed by DFT from the built lattice, with no search for rebuilt forms, so a lower form may exist.", "warnings": "The optimiser's points go through the program's interface for dynamics, which can warn of a trajectory's energy whenever the search jumps to an unrelated structure. A real change of electronic state at a given structure shows against its single point, and is then listed as a doubt."}, "known_errors": ["This sort of step missed our check against measurements. Against 6 measured segregation enthalpies on Si(001) and Ge(001), r²SCAN+rVV10 was off by 0.29 eV on average (53% of their mean size), and too low in 4. On the same structures the error was 0.30 eV (53%) in HSE06-D3(BJ), 0.26 eV (47%) in rev-vdW-DF2, 0.28 eV (51%) in RPBE. Of 9 differences over 0.3 eV between those cases, r²SCAN+rVV10 had the right sign in 8, and was off by 0.39 eV (72%) on average. The references are all one laboratory's, from growth that may not have reached equilibrium, and no compound was checked.", "On our structures, mostly of non-metals, VASP's single points repeated 133 of r²SCAN+rVV10's barriers to 0.008 eV on average (1% of their mean size), and 159 reaction energies to 0.012 eV (1%). A finer k-mesh moved such values by under 0.01 eV on average (under 1%), and by 0.17 eV at most.", "Segregation energies can depend more on the k-mesh than that average, where the dopant gives a carrier. A dopant can also give its carrier to the surface's own states, and its energy then needn't have levelled off by the deep reference's layer.", "Energies are electronic ones, extrapolated to no smearing, with no zero-point, thermal or entropy terms and no spin–orbit coupling. They hold for this slab and coverage, and the slab's size wasn't varied for this case."], "values": [{"quantity": "segregation energy to an adatom's place", "definition": "The neutral slab's energy with the C atom there, less that with it in the fifth atomic layer, so it's negative where the shallower site is favoured. There is one C atom to 192 Å² of the face, so neither state is the dilute bulk's. Where a layer has several such sites, the lowest counts.", "eV": {"r²SCAN+rVV10": -0.48, "HSE06-D3(BJ)": -0.88, "rev-vdW-DF2": -0.07, "RPBE": -0.08}, "agreement": "The slab's 3 methods with dispersion agree on the sign, and span 0.81 eV, or 169% of r²SCAN+rVV10's value. RPBE, without dispersion, has the same sign as r²SCAN+rVV10."}, {"quantity": "segregation energy to the top atomic layer (a site that bears an adatom)", "definition": "As for the value before, at this site.", "eV": {"r²SCAN+rVV10": 0.03, "HSE06-D3(BJ)": 0.01, "rev-vdW-DF2": 0.03, "RPBE": -0.05}, "agreement": "The slab's 3 methods with dispersion agree on the sign, and span 0.02 eV."}, {"quantity": "segregation energy to the top atomic layer (a threefold site)", "definition": "As for the value before, at this site.", "eV": {"r²SCAN+rVV10": 0.15, "HSE06-D3(BJ)": -0.11, "rev-vdW-DF2": 0.52, "RPBE": 0.34}, "agreement": "The slab's 3 methods with dispersion disagree on the sign, and span 0.63 eV, or 420% of r²SCAN+rVV10's value. RPBE, without dispersion, has the same sign as r²SCAN+rVV10."}, {"quantity": "segregation energy to the third atomic layer", "definition": "As for the value before, at this site.", "eV": {"r²SCAN+rVV10": -0.24, "HSE06-D3(BJ)": -0.24, "rev-vdW-DF2": -0.22, "RPBE": -0.27}, "agreement": "The slab's 3 methods with dispersion agree on the sign, and span 0.02 eV, or 8% of r²SCAN+rVV10's value. RPBE, without dispersion, has the same sign as r²SCAN+rVV10."}], "notes": ["In HSE06-D3(BJ) the total moment of 3 of the states doesn't fit the number of electrons, since levels are partly filled over the k-points. A state with a gap may lie lower in that method."], "states": {"about": "All of these are r²SCAN+rVV10's, unless a key names another method. An atom's number is its place in the cell, and a bonded neighbour is any atom within about 1.3 times the sum of the covalent radii, which at a saddle can be a mere contact. Bader's charges are left out where their basins were doubtful, and on a slab with covalent bonds between like atoms, where their signs can mislead. Löwdin's are on another scale, and are too positive by the electrons that their orbitals miss, as their mean shows. Atoms' moments are Hirshfeld's. A slab's gap and edges are those of the whole thin slab at its k-points, surface states and underside included, so they aren't the material's own. Those points omit Γ, so they can overstate even the slab's gap, and serve only to compare states. The dipole is the whole cell's, and is positive where its positive end is on top.", "each": [{"state": "C in an adatom's place", "formula": "In₆₀As₇₁CH₁₈", "forms_relaxed_by_dft": 1, "bonded_neighbours_Å": {"C147": "As7 1.91, As146 1.93, As145 1.93"}, "loewdin_charges_e": {"C147": -0.53, "mean of all atoms": 0.02}, "moments_muB": {"cell": 1.0, "C147": 0.45}, "gap_eV": {"r²SCAN+rVV10": 0.91, "HSE06-D3(BJ)": 1.25}, "band_edges_from_the_vacuum_eV": {"r²SCAN+rVV10": {"highest_filled": -5.26, "lowest_empty": -4.35}, "HSE06-D3(BJ)": {"highest_filled": -5.44, "lowest_empty": -4.19}}, "dipole_e_Å": -1.59, "positions_Å": "As7 8.77 6.32 23.91; As145 8.94 3.54 26.06; As146 11.09 4.79 26.06; C147 9.35 5.31 25.41"}, {"state": "C in the top atomic layer (a site that bears an adatom)", "formula": "In₆₀As₇₁CH₁₈", "forms_relaxed_by_dft": 1, "bonded_neighbours_Å": {"C7": "As147 1.97, In18 2.22, In19 2.27, In21 2.27"}, "loewdin_charges_e": {"C7": -0.77, "mean of all atoms": 0.02}, "gap_eV": {"r²SCAN+rVV10": 0.0, "HSE06-D3(BJ)": 0.0}, "dipole_e_Å": -1.92, "positions_Å": "C7 8.79 6.28 23.83; In18 9.75 4.62 22.72; In19 6.56 6.24 23.41; In21 9.94 8.19 23.40; As147 9.05 5.83 25.73"}, {"state": "C in the top atomic layer (a threefold site)", "formula": "In₆₀As₇₁CH₁₈", "forms_relaxed_by_dft": 1, "bonded_neighbours_Å": {"C5": "In15 2.18, In19 2.18, In17 2.18"}, "loewdin_charges_e": {"C5": -0.66, "mean of all atoms": 0.02}, "moments_muB": {"cell": 1.0, "C5": 0.73}, "gap_eV": {"r²SCAN+rVV10": 1.18, "HSE06-D3(BJ)": 1.47}, "band_edges_from_the_vacuum_eV": {"r²SCAN+rVV10": {"highest_filled": -5.32, "lowest_empty": -4.14}, "HSE06-D3(BJ)": {"highest_filled": -5.47, "lowest_empty": -4.01}}, "dipole_e_Å": -1.56, "positions_Å": "C5 4.97 4.30 23.70; In15 6.04 2.44 23.35; In17 2.82 4.30 23.34; In19 6.04 6.16 23.35"}, {"state": "C in the third atomic layer", "formula": "In₆₀As₇₁CH₁₈", "forms_relaxed_by_dft": 2, "bonded_neighbours_Å": {"C30": "In18 2.17, In41 2.21, In44 2.21, In40 2.22"}, "loewdin_charges_e": {"C30": -0.83, "mean of all atoms": 0.02}, "gap_eV": {"r²SCAN+rVV10": 0.0, "HSE06-D3(BJ)": 0.0}, "dipole_e_Å": -1.76, "positions_Å": "In18 9.94 4.30 22.46; C30 9.94 4.30 20.28; In40 11.01 2.44 19.72; In41 7.80 4.29 19.73; In44 11.01 6.15 19.72"}, {"state": "C in the fifth atomic layer", "formula": "In₆₀As₇₁CH₁₈", "forms_relaxed_by_dft": 2, "bonded_neighbours_Å": {"C53": "In65 2.21, In41 2.22, In67 2.23, In64 2.24"}, "loewdin_charges_e": {"C53": -0.82, "mean of all atoms": 0.02}, "gap_eV": {"r²SCAN+rVV10": 0.0, "HSE06-D3(BJ)": 0.0}, "dipole_e_Å": -1.64, "positions_Å": "In41 7.37 4.30 19.21; C53 7.42 4.30 16.99; In64 8.50 2.47 16.30; In65 5.36 4.29 16.19; In67 8.50 6.12 16.30"}]}, "run_times": ["r²SCAN+rVV10 relaxation in our DFT code, with the learned potential PET-MAD choosing the steps, 7 runs (150 atoms): 733 to 1,299 s each on 60 vCPUs (AMD EPYC, Intel Xeon).", "r²SCAN+rVV10 single point in our DFT code, with a search for lower electronic states, 7 runs (150 atoms): 224 to 697 s each on 60 vCPUs (AMD EPYC, Intel Xeon).", "rev-vdW-DF2 single point in our DFT code, with a search for lower electronic states, 5 runs (150 atoms): 142 to 243 s each on 60 vCPUs (AMD EPYC).", "RPBE single point in our DFT code, with a search for lower electronic states, 5 runs (150 atoms): 167 to 758 s each on 60 vCPUs (AMD EPYC, Intel Xeon).", "HSE06-D3(BJ) single point in our DFT code, with a search for lower electronic states, 5 runs (150 atoms): 66 to 71 s each on one H100."]}